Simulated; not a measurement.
{"formula": "CsCdInTe3", "space_group": "C2/c", "property": "the gap and the moments in HISS, a hybrid with two range separations", "method": {"name": "a middle-range hybrid, starting from the crystal as relaxed in r²SCAN+rVV10", "program": "dft", "run_in": "HISS", "in_general": "HISS has exact exchange only at middle range (Lucero et al., 2012). Spin–orbit coupling and zero-point motion are left out. Allowing for those, in our tests it usually beat HSE06 in main-group semiconductors above 1.5 eV (tetrahedral ones mostly within 0.3), copper and silver halides, and wide-gap ionic crystals, though there it stays too narrow. Narrower gaps were too wide, and transition-metal oxides' by up to 3 eV. The DFT code gives the levels and the moments, and our own scripts find the band edges among them.", "caveats": ["Spin–orbit coupling, which is left out, may narrow this gap. In our tests on 257 tellurides, pooled over methods from PBE and r²SCAN to hybrids and G₀W₀, it took 0.2 eV off the gap in the median, and up to 0.6.", "The authors of HISS fitted its three parameters partly to the band gaps of a small set of solids, and this crystal may have been among them."]}, "notes": ["The DFT code calculated the crystal as relaxed in r²SCAN+rVV10, with no atom moved, in HISS, which has exact exchange only at middle range, on PBE: at most 36%, where two electrons are 0.8 Å apart, and none where they meet or are far apart."], "structure": {"cell": {"a": 12.591, "b": 12.591, "c": 24.51, "beta": 97.37}, "sites": [["Cs", "8f", 0.0814, 0.312, 0.0769], ["Cs", "8f", 0.1679, 0.0628, 0.4232], ["Cd", "4e", 0, 0.4394, 0.25], ["Cd", "4e", 0, 0.9353, 0.25], ["Cd", "8f", 0.2479, 0.3126, 0.75], ["In", "8f", 0.0321, 0.3127, 0.8785], ["In", "8f", 0.2181, 0.0626, 0.6218], ["Te", "8f", 0.0753, 0.1877, 0.5509], ["Te", "8f", 0.097, 0.0727, 0.1792], ["Te", "8f", 0.1179, 0.4482, 0.6791], ["Te", "8f", 0.1324, 0.3021, 0.3208], ["Te", "8f", 0.1532, 0.1771, 0.8209], ["Te", "8f", 0.1746, 0.4376, 0.9492]], "relaxed_in": "r²SCAN+rVV10", "starting_structure": "a measured one from the Crystallography Open Database"}, "values": {"band_gap_by_HISS_in_eV": 2.39, "excess_of_the_least_direct_gap_over_the_band_gap_by_HISS_in_eV": 0}, "notes_on_the_results": {"notes": ["Band gap (HISS): 2.39 eV, direct, at Γ. Spin–orbit coupling, which is left out, may narrow this gap. In our tests on 257 tellurides, pooled over methods from PBE and r²SCAN to hybrids and G₀W₀, it took 0.2 eV off the gap in the median, and up to 0.6. r²SCAN+rVV10's own gap is 1.73 eV, and direct."]}, "run_times": {"this_calculation": ["HISS single point (48 atoms, 4 k-points): 8.3 min on 32 vCPUs (AMD EPYC)."]}}